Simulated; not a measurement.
{"formula": "NaNiPO4", "space_group": "Pnma", "property": "a calculation that gave no result", "of": {"calculation": "magnetocrystalline anisotropy", "settings": {"functional": "r2SCAN", "self-consistent": false}}, "method": {"name": "magnetocrystalline anisotropy, for the crystal as relaxed in r²SCAN+U (U = 2.4 eV on Ni)", "program": "dft"}, "notes": ["The remaining notes are on the crystal's structure and ground state.", "In our tests on oxides of divalent Mn or Ni, the gap in r²SCAN with a U was mostly too narrow, by up to 1.8 eV.", "r²SCAN+U can choose the wrong magnetic order, or give one to a crystal that really has none."], "structure": {"cell": {"a": 8.819, "b": 6.682, "c": 4.984}, "sites": [["Na", "4c", 0.1466, 0.25, 0.477], ["Ni", "4a", 0, 0, 0], ["P", "4c", 0.3225, 0.25, 0.9678], ["O", "4c", 0.1449, 0.25, 0.9535], ["O", "4c", 0.382, 0.25, 0.261], ["O", "8d", 0.1224, 0.5631, 0.3218]], "relaxed_in": "r²SCAN+U (U = 2.4 eV on Ni)", "starting_structure": "a calculated one from the Materials Cloud three-dimensional crystals database, as copied in the data set Massive Atomic Diversity"}, "ground_state": {"method": "r²SCAN+U", "program": "dft", "energy_above_hull_meV_per_atom": 0, "magnetic_order": "antiferromagnetic"}, "notes_on_the_results": {"notes": ["The anisotropy is not settled, since the spins' response to spin–orbit coupling comes out unstable. An unstable response may be the method's fault, or the calculated collinear order may be no minimum."]}, "run_times": {"this_calculation": ["r²SCAN single point with force-theorem magnetic anisotropy, stopped by an error, 3 runs (28 atoms, 32 k-points, spin-polarised): 28 s to 4.4 min each on 16 vCPUs (AMD EPYC), summing to 5.7 min."]}}